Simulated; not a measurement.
{"formula": "CuMn2O4", "space_group": "I4_1/amd", "property": "thermal expansion", "method": {"name": "harmonic phonons by finite displacements in r²SCAN+U", "program": "Our DFT code for the forces and phonopy 4.13 for the interpolation, with our own scripts for the force constants and sums", "known_error": "In our tests of r²SCAN, 11 of 136 crystals with a measured structure had an imaginary mode, and in 7 crystals whose lowest mode was at 20i to 73i cm⁻¹, VASP's lay within 9 cm⁻¹ of it."}, "notes": ["The electrons are smeared by 0.15 eV, which weakens any anomaly that comes from the Fermi surface.", "r²SCAN can invent an imaginary mode in a magnetic metal: in our test it gave a stable ferromagnet (hcp Co) a large one, in two programs.", "The k-points can move a metal's low modes far: in our tests a denser mesh raised one by half in one metal, and made a large imaginary one real in another.", "The remaining notes are on the crystal's structure and ground state.", "r²SCAN binds monovalent Cu in oxides too weakly against divalent Cu and the metal, by about 0.1 eV for each Cu atom in our test against measurement. So it makes Cu₂O unstable against CuO and Cu, though the real one is stable.", "r²SCAN+U can choose the wrong magnetic order, or give one to a crystal that really has none.", "With a U, an order of the d orbitals can distort a crystal far more than it really does."], "caution": "Some of these results are doubtful; see the notes after them.", "values": {"mean_linear_expansion_at_300_K_1e-6_per_K": null}, "structure": {"origin_choice": 2, "cell": {"a": 5.797, "c": 8.796}, "sites": [["Cu", "4a", 0, 0.75, 0.125], ["Mn", "8d", 0, 0, 0.5], ["O", "16h", 0, 0.0261, 0.2574]], "relaxed_in": "r²SCAN+U (U = 1.7 eV on Mn)", "starting_structure": "a calculated one from the Materials Project"}, "ground_state": {"method": "r²SCAN+U", "program": "our DFT code", "energy_above_hull_meV_per_atom": 33, "magnetic_order": "ferrimagnetic", "kind_of_order_is_decided_in_this_method": false}, "notes_on_the_results": {"notes": ["No expansion was calculated, since the quasi-harmonic approximation needs every phonon to be real.", "The imaginary modes weren't calculated again with more k-points, although too few can make one where the bands are steep.", "There are imaginary modes at 3 of the 4 wavevectors that were calculated. The lowest calculated mode is 110i cm⁻¹ at Γ. It has 90% of its kinetic energy on O and 10% on Cu, and moves the atoms mostly along c. O moves furthest. So the crystal, as calculated, would distort at 0 K, unless zero-point motion prevents it. Heat can make such a structure stable, which harmonic phonons can't show.", "Its d or f orbitals are ordered, and how its modes split depends on which of their states the search found.", "The remaining notes are on the crystal's structure and ground state.", "The crystal's relaxation began in space group Fd-3m with 14 atoms in the primitive cell, and didn't keep that symmetry.", "The crystal comes out as a metal with its U, which suits insulators: a U favours moments, and an order of charges or orbitals that would open a gap can be missed."]}, "run_times": {"this_property": ["Our DFT code, r²SCAN+U single point, 35 runs (spin-polarised): from 12 s (14 atoms, 8×8×8 k-mesh) to 6.9 min (28 atoms, 256 k-points) on 16 vCPUs, summing to 88 min.", "phonopy, phonon spectrum and thermal properties from given force constants (14 atoms): 2 s on 4 vCPUs (AMD EPYC).", "phonopy, phonon density of states from given force constants (14 atoms): 2 s on 4 vCPUs (AMD EPYC).", "Together these used 23 vCPU-hours."]}}